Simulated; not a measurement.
{"formula": "Ca2Ni3AuGe4", "space_group": "P-4m2", "property": "orbital make-up of the electronic states", "method": {"name": "r²SCAN, with Löwdin's projections of the states", "program": "our DFT code", "known_error": "In our tests on 61 crystals, our DFT code and VASP agreed within 0.05 eV on a centre and 1 point on a share nine times in ten, but another choice of orbitals often changes a share by 10 to 60% of itself, and typically moves a centre by 0.1 eV, or by 0.3 for an early metal's d and 0.7 for a metal's p."}, "notes": ["Our DFT code projects the states on free atoms' orbitals, made orthogonal by Löwdin's method, and our own script averages over energy, so counts and shares are approximate.", "A shell's centre is the mean energy of the middle 80% of its filled states, over all its element's atoms, and its marks are the means around their 10% and 90% points. Its count includes its share of the bonds, so a formally empty shell has one too.", "Energies are from the Fermi level, and states are counted down to −12 eV, or −17 for Ge 4s and Ge 4p. A shell may have gaps between its marks, so its centre is a mean and needn't be a level. Weight in a distant band can pull a mark far out, and the centre too.", "Densities of states are of both spins, and are converged to about 5%, except beside narrow peaks and in dips. Those at the Fermi level are averaged over about 0.1 eV, so beside a steep edge they take in its tail.", "The rest of the states lies in shells that aren't named, such as most elements' outer s, or in no orbital, as between the atoms. Most metals' empty p shells aren't projected on, so their neighbours' counts and shares take in part of that weight.", "The empty d shell of Ca is projected on for the shares, and not for the counts.", "The d shell of Ca is wide enough to take in part of the neighbours' states, so its weight at the Fermi level can be too high.", "These states are calculated without spin–orbit coupling, which would split Au 5d."], "structure": {"cell": {"a": 4.149, "c": 9.884}, "sites": [["Ca", "2g", 0, 0.5, 0.2565], ["Ni", "1a", 0, 0, 0], ["Ni", "2g", 0, 0.5, 0.6185], ["Au", "1b", 0.5, 0.5, 0], ["Ge", "1c", 0.5, 0.5, 0.5], ["Ge", "1d", 0, 0, 0.5], ["Ge", "2g", 0, 0.5, 0.8545]], "relaxed_in": "r²SCAN", "starting_structure": "a calculated one from the Alexandria database"}, "values": {"filled_shells": {"Ni 3d": {"electrons_per_atom": 8.9, "centre_eV": -2.0, "lower_mark_eV": -3.4, "upper_mark_eV": -0.9}, "Au 5d": {"electrons_per_atom": 9.6, "centre_eV": -5.55, "lower_mark_eV": -6.6, "upper_mark_eV": -3.5}, "Ge 4s": {"electrons_per_atom": 1.6, "centre_eV": -8.94, "lower_mark_eV": -10.9, "upper_mark_eV": -3.6}, "Ge 4p": {"electrons_per_atom": 3.3, "centre_eV": -3.31, "lower_mark_eV": -6.6, "upper_mark_eV": -0.6}}, "states_at_the_fermi_level_per_eV_per_atom": 0.47, "mean_states_per_eV_per_atom_in_ranges_from_the_fermi_level": {"−1.5 to 0 eV": 0.72, "−0.3 to 0 eV": 0.5, "0 to 0.3 eV": 0.46, "0 to 1.5 eV": 0.36}, "shares_at_the_fermi_level_percent": {"Ge 4p": 37, "Ni 3d": 35, "Ca 3d": 15, "Au 5d": 4, "Ge 4s": 3, "the rest": 7}, "states_at_the_fermi_level_per_eV_per_atom_of_its_element": {"Ca 3d": 0.34, "Ni 3d": 0.55, "Au 5d": 0.17, "Ge 4s": 0.031, "Ge 4p": 0.43}}, "ground_state": {"method": "r²SCAN", "program": "our DFT code", "energy_above_hull_meV_per_atom": 66, "magnetic_order": "none"}, "notes_on_the_results": {"notes": ["Within 1.5 eV of the Fermi level the density of states, per eV and atom and averaged over about 0.1 eV, is highest (1.27) at the lower end of that range. Within 1.5 eV of the Fermi level it is lowest (0.27) at +1.40 eV."]}, "run_times": {"this_property": ["Our DFT code, r²SCAN single point with density of states, 2 runs (10 atoms, 324 k-points, 1,792-point k-mesh for the density of states): 27 to 35 s each on 16 vCPUs (AMD EPYC).", "Of these, the runs added for the analysis of the shells (methods run: r²SCAN) used 9.3 vCPU-minutes.", "Of these, the runs added for the analysis of the Fermi level (methods run: r²SCAN) used 7.2 vCPU-minutes.", "A calculation may also rest on runs that weren't added for it."]}}